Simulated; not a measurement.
{"formula": "Ba2RhPdIn6", "space_group": "Immm", "property": "Bader charges", "method": {"name": "r²SCAN, with Bader's analysis of the density", "program": "our DFT code", "known_error": "In our tests on over 100 crystals, our DFT code's and VASP's mean charges of an element differed by 0.01 e in the median, and by about 0.3 e at most, in perchlorates, where our DFT code's match a calculation with all the electrons."}, "notes": ["Sites are numbered by element in the order of the structure's list, and are given only where an element's atoms differ by 0.05 e or more.", "A Bader charge is not an oxidation state: in a salt it's usually smaller, and in an alloy it also counts how the atoms share the space.", "Our own script averages the atoms' charges, and gives any maximum of the density on a bond between two like atoms of a non-metal or metalloid to those atoms.", "Electrons between the atoms, as in an electride, count as an atom's unless the density has a maximum there."], "structure": {"cell": {"a": 7.368, "b": 7.393, "c": 10.329}, "sites": [["Ba", "4i", 0, 0, 0.2915], ["Rh", "2b", 0, 0.5, 0.5], ["Pd", "2d", 0.5, 0, 0.5], ["In", "4j", 0.5, 0, 0.249], ["In", "8n", 0.2157, 0.2133, 0]], "relaxed_in": "r²SCAN", "starting_structure": "a calculated one from the Alexandria database"}, "values": {"mean_charges_e": {"Ba": 1.13, "Rh": -0.99, "Pd": -0.95, "In": -0.05}, "charges_of_unlike_sites_e": {"In1": 0.0, "In2": -0.08}, "mean_basin_volumes_Å3": {"Ba": 30.4, "Rh": 22.8, "Pd": 22.8, "In": 29.2}}, "ground_state": {"method": "r²SCAN", "program": "our DFT code", "energy_above_hull_meV_per_atom": 111, "magnetic_order": "none"}, "run_times": {"this_property": ["Our DFT code, r²SCAN single point with Bader charges (10 atoms, 300 k-points): 68 s on 4 vCPUs (Intel Xeon)."]}}